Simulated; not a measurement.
{"formula": "Ce3Y2PuS6", "space_group": "C2/m", "property": "band gap", "method": {"name": "HSE06, without phonons or spin–orbit coupling", "program": "dft", "known_error": "In our tests HSE06 left no gap in two magnets that are measured to have one of about 1 eV or more."}, "notes": ["The calculation keeps the crystal's symmetry, so it could miss a gap that needs orbitals or charges to order, or atoms to pair.", "The remaining notes are on the crystal's structure and ground state.", "r²SCAN leaves the 4f electron of trivalent Ce at the Fermi level, which can make an insulator a metal. A partly filled 4f shell has several states in r²SCAN, and a calculation can end in one that is up to 0.1 eV per atom above the lowest.", "A partly filled 5f shell has several states in r²SCAN, and a calculation can end in one that is up to 0.1 eV per atom above the lowest, with another gap and another ranking of the magnetic orders. In our tests, r²SCAN's volumes for metals with moments on plutonium ran from 6% too small to 10% too large.", "The ground state's moments on plutonium are the spins alone, without the orbital moments that spin–orbit coupling brings. The real moments on plutonium, and their order, may be quite different, and in many such metals they vanish.", "Spin–orbit coupling, which is left out, splits the 5f bands of plutonium, and DFT can miss strong correlation in them, so the real states at the Fermi level may be quite different.", "r²SCAN can give a metal moments that are too large, or that the real one lacks, and can choose the wrong order."], "caution": "The crystal's structure or ground state is in some doubt; see the notes after the results.", "values": {"band_gap_eV": 0.0}, "structure": {"cell": {"a": 6.928, "b": 12.044, "c": 6.99, "beta": 109.31}, "sites": [["Ce", "2a", 0, 0, 0], ["Ce", "4g", 0, 0.335, 0], ["Y", "4h", 0, 0.1667, 0.5], ["Pu", "2d", 0, 0.5, 0.5], ["S", "4i", 0.2406, 0, 0.7356], ["S", "8j", 0.2478, 0.3311, 0.7375]], "relaxed_in": "r²SCAN", "starting_structure": "a calculated one from the Alexandria database"}, "ground_state": {"method": "r²SCAN", "program": "dft", "energy_above_hull_meV_per_atom": 7, "band_gap_eV": 0.0, "magnetic_order": "ferrimagnetic", "kind_of_order_is_decided_in_this_method": false}, "notes_on_the_results": {"notes": ["Neither spin has a gap at the Fermi level in HSE06.", "The remaining notes are on the crystal's structure and ground state.", "The magnetic order is undecided, since the runs disagree on how the lowest states rank.", "A further run with spin–orbit coupling ended with markedly other moments than the ground state's, which may or may not be the coupling's doing."]}, "run_times": {"this_property": ["HSE06 single point with band energies, with its SCF unconverged, 5 runs (24 atoms, 32 k-points, bands at 7 k-points, spin-polarised): 1.8 to 6.7 min each on 32 vCPUs (AMD EPYC), summing to 20 min.", "HSE06 single point with band energies, 2 runs (24 atoms, 32 k-points, bands at 7 k-points, spin-polarised): 35 min to 2.2 h each on 32 vCPUs (AMD EPYC).", "PBEsol+U single point, with its SCF unconverged (24 atoms, 6 k-points, spin-polarised): 5.8 min on 4 vCPUs (AMD EPYC).", "PBEsol+U single point, 3 runs (24 atoms, 6 k-points, spin-polarised): 31 s to 8.4 min each on 4 vCPUs (AMD EPYC), summing to 12 min.", "PBEsol+U search for the lowest filling of the orbitals (24 atoms, 6 k-points, spin-polarised, light settings): 6.6 min on 4 vCPUs (AMD EPYC).", "Together these used 101 vCPU-hours."]}}